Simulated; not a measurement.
{"formula": "Na2Be2F7", "space_group": "C2/m", "property": "band gap", "method": {"name": "HSE06, without phonons or spin–orbit coupling", "program": "dft", "known_error": "We have no test on such magnets, and in our tests on 44 magnetic insulators of 3d metals HSE06 missed the measured gap by 0.7 eV on average."}, "notes": ["The least direct gap is taken within one spin.", "HSE06's band edges were sought on its k-mesh, at points where the ground state's bands lie at or near their edges, and where its own levels pointed to a narrower gap. So a place that symmetry doesn't fix is usually taken from those bands, and is only rough.", "Coordinates of k are in the reciprocal axes of the conventional cell.", "The remaining notes are on the crystal's structure and ground state.", "r²SCAN can choose the wrong magnetic order, or give one to a crystal that really has none."], "caution": "The crystal's structure or ground state is in some doubt; see the notes after the results.", "structure": {"cell": {"a": 6.542, "b": 9.635, "c": 4.531, "beta": 98.3}, "sites": [["Na", "4g", 0, 0.2995, 0], ["Be", "4i", 0.1972, 0, 0.3448], ["F", "2c", 0, 0, 0.5], ["F", "4i", 0.3911, 0, 0.6319], ["F", "8j", 0.2186, 0.1328, 0.1797]], "relaxed_in": "r²SCAN", "starting_structure": "a calculated one from the Alexandria database"}, "values": {"band_gap_eV": 2.87, "gap_type": "indirect", "valence_top_at": "zone-boundary point k = (0, 0, 0.5)", "conduction_bottom_at": "near k = (0.49, 0.02, −0.09)", "least_direct_gap_eV": 2.93, "least_direct_gap_at": "near k = (0.44, 0, −0.51)", "sizes_of_the_largest_moments_within_atomic_spheres_μB": {"F": 0.45}}, "ground_state": {"method": "r²SCAN", "program": "dft", "energy_above_hull_meV_per_atom": 63, "band_gap_eV": 1.03, "magnetic_order": "ferromagnetic", "kind_of_order_is_decided_in_this_method": false}, "notes_on_the_results": {"notes": ["Both edges belong to the minority spin.", "The remaining notes are on the crystal's structure and ground state.", "The crystal's relaxation moved far from the starting structure.", "The magnetic order is undecided, since the lowest states are too close to rank with confidence.", "The gap depends on the order: in r²SCAN and on the same k-points, another state, with opposed spins and no net moment, has a gap that is 0.11 eV wider."]}, "run_times": {"this_property": ["HSE06 single point with band energies (11 atoms, 75 k-points, bands at 7 k-points, spin-polarised): 38 s on 16 vCPUs (Intel Xeon)."]}}